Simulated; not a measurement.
{"formula": "CaTe2F10", "space_group": "C2/c", "property": "electric field gradients and quadrupole couplings", "method": {"name": "r²SCAN+rVV10", "program": "dft", "known_error": "In our tests on 74 crystals, 83 quadrupole couplings of various elements lay typically 10% from the measured ones, and within 25% four times in five, though small ones can be far off."}, "notes": ["The gradients are for atoms at rest. Vzz is the tensor's principal value of largest size. A coupling is the size of eQVzz/h, for the isotope's tabulated quadrupole moment Q (Stone, IAEA, INDC(NDS)-0833, 2021). A site's number counts its element's sites in the structure's order.", "Spin–orbit coupling is left out, which can move the gradients at and beside Te. In our tests it moved some heavy elements' by next to nothing, and Bi's in Bi₂Se₃ by over half.", "The remaining notes are on the crystal's structure and ground state.", "The gap of a halide in r²SCAN+rVV10 is typically 25 to 35% too narrow, by our tests."], "values": {"sites": {"Ca": {"Vzz_1e21_V_per_m2": 1.32, "asymmetry": 0.56, "Vzz_axis": "at 77° to its shortest bond (to F)", "isotope": "43Ca", "quadrupole_coupling_size_MHz": 1.3, "highest_NQR_line_MHz": 0.269}, "Te": {"Vzz_1e21_V_per_m2": -40.4, "asymmetry": 0.05}, "F1": {"Vzz_1e21_V_per_m2": 17.0, "asymmetry": 0.22}, "F2": {"Vzz_1e21_V_per_m2": 10.6, "asymmetry": 0.35}, "F3": {"Vzz_1e21_V_per_m2": 14.5, "asymmetry": 0.08}, "F4": {"Vzz_1e21_V_per_m2": 12.8, "asymmetry": 0.14}, "F5": {"Vzz_1e21_V_per_m2": 15.0, "asymmetry": 0.09}}}, "structure": {"cell": {"a": 17.512, "b": 4.27, "c": 10.121, "beta": 111.01}, "sites": [["Ca", "4e", 0, 0.1287, 0.25], ["Te", "8f", 0.1538, 0.5014, 0.0489], ["F", "8f", 0.0612, 0.2271, 0.511], ["F", "8f", 0.0658, 0.3386, 0.8613], ["F", "8f", 0.0939, 0.3027, 0.1592], ["F", "8f", 0.1733, 0.167, 0.429], ["F", "8f", 0.1978, 0.218, 0.706]], "relaxed_in": "r²SCAN+rVV10", "starting_structure": "a guess, made by putting other elements into another crystal's structure, and relaxing or resizing it with learned potentials"}, "ground_state": {"method": "r²SCAN+rVV10", "program": "dft", "energy_above_hull_meV_per_atom": 9, "magnetic_order": "none"}, "run_times": {"this_property": ["r²SCAN+rVV10 single point with electric field gradients (26 atoms, 108 k-points): 16 s on 16 vCPUs (AMD EPYC)."]}}